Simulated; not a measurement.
{"formula": "BaCoF4", "space_group": "Cc", "property": "surface energy and band edges", "of": {"face": "(1 0 0)", "terminations": ["BaCoF4, with BaCoF4 at 2.10 Å beneath it as cut", "BaCoF4, with BaCoF4 at 2.10 Å beneath it as cut"]}, "method": {"name": "r²SCAN+U (U = 2.3 eV on Co) on a slab", "program": "dft", "known_error": "Magnets with a gap are untested, and on ten faces of other crystals ionisation energies were on average 0.8 eV too low in r²SCAN and 0.4 eV off in HSE06, and up to 1.7 and 1.1 too low. No slab in those tests had a U."}, "notes": ["The slab was started in the crystal's magnetic order, and no other was tried at the face.", "The band edges are the crystal's own, and leave out the face's states in the gap, which either side may hold.", "The moments are sizes, for each element's outermost atoms, however deep those lie. Each is within a sphere whose radius is about 0.4 of its atom's shortest bond, so a change in that bond at the face changes the value by that alone.", "The cut breaks 14.1 Ba–F (2.63 to 2.85 Å) and 4.7 Co–F (2.10 to 2.11 Å) bonds per nm², for the two new faces together.", "The slab's two sides end in the same planes, but their atoms may lie differently, so its energy and stress are their means, and any pair of numbers has one for each.", "The slab is bare and stoichiometric. A learned potential (PET-OMat) chose its cut and starting positions, from which r²SCAN+U relaxed it, with its middle held. A reconstruction may have been missed.", "The remaining notes are on the crystal's structure and ground state.", "In our tests on five chlorides and bromides, the gap in r²SCAN with a U was up to 1.5 eV too narrow. We have tested no fluoride, whose gap may be several eV too narrow.", "r²SCAN+U can choose the wrong magnetic order, or give one to a crystal that really has none.", "With a U, an order of the d orbitals can distort a crystal far more than it really does."], "caution": "Some of these results are doubtful; see the notes after them.", "structure": {"cell": {"a": 4.2, "b": 14.545, "c": 5.871, "beta": 90.08}, "sites": [["Ba", "4a", 0, 0.1463, 0], ["Co", "4a", 0.0032, 0.412, 0.9578], ["F", "4a", 0.0001, 0.3335, 0.2349], ["F", "4a", 0.0028, 0.0781, 0.4493], ["F", "4a", 0.0071, 0.4714, 0.6397], ["F", "4a", 0.4976, 0.2004, 0.2588]], "relaxed_in": "r²SCAN+U (U = 2.3 eV on Co)", "starting_structure": "a measured one from the Crystallography Open Database", "slab": {"atoms": 192, "thickness_A": 16.8, "surface_cell": {"a": 5.87, "b": 29.09, "gamma": 90.0}}}, "values": {"mean_surface_energy_J_per_m2": 0.55, "ionisation_energy_eV": [5.22, 5.15], "electron_affinity_eV": [1.26, 1.19], "empty_surface_states_below_conduction_bottom_eV": 0.27, "mean_tensile_surface_stress_averaged_over_directions_N_per_m": 0.9, "outer_atoms_move_out_from_slab_middle_A": [{"F": {"least": -0.15, "greatest": 0.15}, "Co": -0.11, "Ba": -0.13}, {"F": {"least": -0.14, "greatest": 0.15}, "Co": -0.1, "Ba": -0.14}], "moment_within_spheres_of_topmost_atoms_μB": [{"Co": 2.57}, {"Co": 2.57}], "their_moment_within_spheres_in_the_crystal_μB": [{"Co": 2.61}, {"Co": 2.61}]}, "ground_state": {"method": "r²SCAN+U", "program": "dft", "energy_above_hull_meV_per_atom": 2, "magnetic_order": "antiferromagnetic"}, "notes_on_the_results": {"notes": ["The lowest of the face's empty states lies only 1.46 eV under the lower of the two vacuum levels. If it's on that side, it may reach well outside the face.", "A calculation of the band edges in HSE06 failed.", "In the slab's middle, the orbitals that have a U started from the crystal's own filling. Near its faces they went on from a thinner slab's, which had started from that too. The free atoms were slightly shaken. Some or all of the outer Co ions ended in another filling than the crystal's. The outer ions' other fillings weren't searched, and one may lie lower.", "Another cut of this face, which the learned potential puts about as low or lower, wasn't calculated to the end or failed a check.", "The remaining notes are on the crystal's structure and ground state.", "The crystal's structure is within 0.1 Å of space group Cmc2_1.", "The crystal's relaxation began in space group Cmc2_1 with 12 atoms in the primitive cell, and didn't keep that symmetry."]}, "run_times": {"this_property": ["The learned potential PET-OMat, first guess at the structure, which DFT may not use (24 atoms): 12 s on 4 vCPUs (AMD EPYC).", "The learned potential PET-OMat, screening and relaxations of candidate slabs, 5 runs: from 8 s (at most 96 atoms) to 9.8 min (at most 96 atoms, 12 faces) on 16 vCPUs (AMD EPYC), summing to 15 min.", "r²SCAN+U single point, 19 runs (spin-polarised): from 21 s (24 atoms, 48 k-points) to 40 min (192 atoms, 4 k-points, cell with vacuum) on 16 vCPUs, summing to 90 min.", "r²SCAN+U single point, 2 runs (spin-polarised, cell with vacuum): 24 min (192 atoms, 4 k-points) and 25 min (120 atoms, 42 k-points) on 32 vCPUs (AMD EPYC).", "r²SCAN+U relaxation in a fixed cell, 9 runs (spin-polarised): from 51 s (24 atoms, 36 k-points, 5 steps) to 30 min (120 atoms, 3 k-points, cell with vacuum, 9 steps) on 16 vCPUs (AMD EPYC), summing to 69 min.", "r²SCAN+U relaxation in a fixed cell (192 atoms, 3 k-points, spin-polarised, cell with vacuum, 6 steps): 9.2 min on 32 vCPUs (AMD EPYC).", "r²SCAN+U single point with band energies, 5 runs (spin-polarised): from 12 s (24 atoms, 24 k-points, bands at 1 k-point) to 22 min (192 atoms, 4 k-points, bands at 14 k-points, cell with vacuum) on 16 vCPUs (AMD EPYC), summing to 33 min.", "HSE06 single point with band energies (24 atoms, 18 k-points, bands at 3 k-points, spin-polarised): 98 s on 16 vCPUs (AMD EPYC).", "HSE06 single point, 2 runs (48 atoms, 6 k-points, spin-polarised, cell with vacuum): 2.4 to 2.5 h each on 16 vCPUs (AMD EPYC).", "HSE06 single point, out of memory (120 atoms, 3 k-points, spin-polarised, cell with vacuum): 28 s on 16 vCPUs (AMD EPYC).", "Together these used 165 vCPU-hours.", "These runs were for 5 cuts of its faces together."]}}